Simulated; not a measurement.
{"formula": "Ti6Rh5Pt", "space_group": "Immm", "property": "relaxed structure and formation energy", "method": {"name": "r²SCAN", "program": "dft", "known_error": "On alloys and other crystals with few anions or none in our tests, it missed measured formation enthalpies by 0.05 eV per atom and volumes by 1.5% on average. Its competing phases and elements may have used any of our builds. Put on one zero, their energies agreed within 0.13 meV per atom in nine of ten, but about one magnetic run in fifty ended in another state."}, "notes": ["A learned potential took the relaxation's first steps, and DFT finished it. No distortion of lower symmetry was looked for, except any that an order of spins or orbitals brings, so the crystal may be unstable against one.", "The values with spin–orbit coupling rest on a further run, with no atom moved and the spins started along c. All the others leave it out.", "The hull is built from a list of measured and predicted phases of these elements, in the same method. Most of those were relaxed by a learned potential and then loosely by DFT, which in a few left the potential's cell as it was.", "In our tests the cohesive energies of 22 transition metals missed by 0.4 eV per atom on average, and a compound carries its elements' errors in proportion.", "The states at the Fermi level are averaged over about 0.1 eV.", "A label such as Ti1 counts that element's sites, in the structure's order.", "The formation energy is relative to ω-Ti (lower in r²SCAN than its usual form), fcc Rh and fcc Pt.", "Our list of phases has no other structure of this formula, so none was compared."], "caution": "Some of these results are doubtful; see the notes after them.", "values": {"formation_energy_eV_per_atom": -0.816, "energy_above_hull_meV_per_atom": 30, "cohesive_energy_eV_per_atom": 5.9, "band_gap_eV": 0.0, "states_at_fermi_level_per_eV_per_atom": 0.91, "unenhanced_sommerfeld_coefficient_mJ_per_K2_per_mol_of_atoms": 2.14, "density_g_per_cm3": 9.29, "volume_Å3_per_atom": 14.85, "magnetic_order": "antiferromagnetic", "kind_of_order_is_decided_in_this_method": true, "net_moment_μB_per_formula_unit": 0.0, "formation_energy_with_spin_orbit_eV_per_atom": -0.814, "band_gap_with_spin_orbit_eV": 0.0, "states_at_fermi_level_with_spin_orbit_per_eV_per_atom": 0.92, "dimensions_of_bonding": 3, "is_polar": false, "nearest_neighbours_Å": {"Ti–Rh": 2.67, "Ti–Pt": 2.73}, "neighbours": {"Ti1": "6 Rh (2 at 2.67, 2 at 2.69 and 2 at 2.71 Å), 2 Pt at 2.73 Å and 5 Ti (4 at 2.92 and 1 at 3.41 Å)", "Ti2": "7 Rh (3 at 2.69, 2 at 2.70 and 2 at 2.72 Å), 1 Pt at 2.73 Å and 6 Ti (4 at 2.89 to 2.92 and 2 at 3.46 to 3.55 Å)", "Rh1": "8 Ti (4 at 2.67 and 4 at 2.70 Å) and 4 Rh at 2.93 Å [cuboctahedron]", "Rh2": "8 Ti at 2.69 Å and 4 Rh (2 at 2.92 and 2 at 2.93 Å) [cuboctahedron]", "Rh3": "8 Ti (2 at 2.70, 2 at 2.71 and 4 at 2.72 Å), 2 Pt at 2.89 Å and 2 Rh at 2.92 Å [cuboctahedron]", "Pt": "8 Ti at 2.73 Å and 4 Rh at 2.89 Å [cuboctahedron]"}, "lowest_mixture_of_other_formulas": [{"formula": "TiRh", "space_group": "Cmcm", "share_of_atoms": 0.833, "formation_energy_eV_per_atom": -0.814, "structure_is_by_analogy": true}, {"formula": "TiPt", "space_group": "P2_1/m", "share_of_atoms": 0.167, "formation_energy_eV_per_atom": -1.005, "structure_is_by_analogy": true}], "energy_above_that_mixture_meV_per_atom": 30}, "structure": {"cell": {"a": 4.116, "b": 7.008, "c": 12.352}, "sites": [["Ti", "4g", 0, 0.243, 0], ["Ti", "8l", 0, 0.2535, 0.3321], ["Rh", "2b", 0, 0.5, 0.5], ["Rh", "4i", 0, 0, 0.1687], ["Rh", "4j", 0.5, 0, 0.3359], ["Pt", "2c", 0.5, 0.5, 0]], "relaxed_in": "r²SCAN", "before_relaxation": {"source": "a calculated one from the Alexandria database", "space_group": "Immm", "cell": {"a": 4.134, "b": 7.048, "c": 12.422}, "sites": [["Ti", "4g", 0, 0.2429, 0], ["Ti", "8l", 0, 0.2536, 0.3321], ["Rh", "2b", 0, 0.5, 0.5], ["Rh", "4i", 0, 0, 0.1693], ["Rh", "4j", 0.5, 0, 0.3364], ["Pt", "2c", 0.5, 0.5, 0]]}}, "notes_on_the_results": {"notes": ["DFT often gives a metal weak moments that the real one lacks, so this one's may not be real."]}, "run_times": {"relaxation_and_ground_state": ["The learned potential PET-MAD, first guess at the structure, which DFT may not use (12 atoms): 12 s on 4 vCPUs (AMD EPYC).", "r²SCAN single point, 17 runs (12 atoms): from 12 s (192 k-points, light settings) to 54 s (192 k-points, spin-polarised, light settings) on 4 vCPUs (AMD EPYC), summing to 6.7 min.", "r²SCAN single point, 4 runs (24 atoms, spin-polarised): from 21 s (96 k-points, light settings) to 53 s (240 k-points) on 16 vCPUs (AMD EPYC), summing to 2.5 min.", "r²SCAN relaxation, 4 runs: from 10 s (12 atoms, 243 k-points, 5 steps) to 68 s (24 atoms, 240 k-points, spin-polarised, 4 steps) on 16 vCPUs, summing to 2.3 min.", "r²SCAN single point with band energies (24 atoms, 240 k-points, bands at 130 k-points, spin-polarised): 91 s on 16 vCPUs (AMD EPYC).", "r²SCAN single point with density of states (24 atoms, 48 k-points, 384-point k-mesh for the density of states, spin-polarised): 39 s on 16 vCPUs (AMD EPYC).", "r²SCAN+SOC single point with density of states (24 atoms, 48 k-points, 384-point k-mesh for the density of states): 4.0 min on 16 vCPUs (AMD EPYC).", "Together these used 3.4 vCPU-hours."]}}